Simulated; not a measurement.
{"material": "LiRhIn2", "structure_type": "space group Fm-3m", "space_group": "Fm-3m (225)", "method": "Plane-wave PAW DFT, on a perfect, fully ordered crystal. r²SCAN, PBEsol and RPBE each relaxed it at 0 K within its space group, and searched its primitive cell for a lower electronic or magnetic state. Each keeps its own lattice. The main method is r²SCAN, whose lattice and moments any further method takes, with no such search. Spin–orbit coupling is left out unless it's named. Each film or square line is a flawless single crystal at 295 K, with the bulk's bands, and with walls that are assumed to scatter every electron diffusely. Grain boundaries, liners, surface states and confinement are left out, so the narrowest widths only show that model's limit. It's solved in the relaxation-time approximation, in which each state takes the transport time of the nearest patch of the Fermi surface in the bulk's full Boltzmann solution for scattering by phonons. A mean is over 192 evenly spread orientations, as for long grains in series.", "lab_check": "This model passed its lab check on elemental metals' films. With diffuse faces the main method differed from 16 measured rises in resistivity of thin single-crystal films, of 6 elemental metals and nearly all from one laboratory, by 39% on average (12 too low), where our limit for passing is 50%, and gave about half of the one magnet's. It differed from 12 less certain values by a factor of 1.5 on average. An earlier study of this model missed a stricter limit on more films. Lines are unchecked. No compound has a firm check.", "conventional_cell_by_method": {"r²SCAN": {"a_A": 6.4648}, "PBEsol": {"a_A": 6.4255}, "RPBE": {"a_A": 6.592}}, "primitive_cell_in_r²SCAN": {"vectors_A": [[0.0, 3.2324, 3.2324], [3.2324, 0.0, 3.2324], [3.2324, 3.2324, 0.0]], "fractional_sites": [["Li", 0.0, 0.0, 0.0], ["Rh", 0.5, 0.5, 0.5], ["In", 0.25, 0.25, 0.25], ["In", 0.75, 0.75, 0.75]]}, "largest_difference_from_a_fuller_solution_on_the_Cartesian_axes_at_5_to_20_nm_percent": {"r²SCAN": 0.3, "PBEsol": 0.3, "RPBE": 0.5, "r²SCAN with spin–orbit coupling": 0.2}, "widths_nm": [2, 3, 4, 5, 7, 10, 15, 20, 30, 50], "mean_resistivity_uohm_cm": {"r²SCAN": {"bulk": 8.57, "film": [28.7, 22.7, 19.4, 17.4, 15.0, 13.1, 11.5, 10.8, 9.97, 9.37], "line": [53.9, 39.0, 31.4, 26.8, 21.6, 17.6, 14.4, 12.9, 11.4, 10.2]}, "PBEsol": {"bulk": 8.28, "film": [28.1, 22.2, 19.0, 17.0, 14.6, 12.7, 11.2, 10.4, 9.67, 9.07], "line": [53.0, 38.3, 30.8, 26.3, 21.1, 17.2, 14.1, 12.5, 11.0, 9.86]}, "RPBE": {"bulk": 10.5, "film": [31.7, 25.2, 21.8, 19.6, 17.1, 15.1, 13.5, 12.7, 11.9, 11.3], "line": [57.2, 41.8, 34.0, 29.2, 23.8, 19.6, 16.4, 14.8, 13.3, 12.1]}, "r²SCAN with spin–orbit coupling": {"bulk": 8.95, "film": [29.5, 23.3, 20.0, 17.9, 15.5, 13.5, 11.9, 11.2, 10.4, 9.76], "line": [54.9, 39.7, 32.1, 27.5, 22.1, 18.1, 14.9, 13.3, 11.8, 10.6]}}, "least_and_most_of_the_orientations_tried_in_r²SCAN_uohm_cm": {"film": {"5 nm": [14.6, 19.1], "10 nm": [11.8, 13.9], "20 nm": [10.2, 11.2]}, "line": {"5 nm": [21.7, 28.6], "10 nm": [15.5, 18.4], "20 nm": [12.1, 13.4]}}, "by_top_face_in_r²SCAN_uohm_cm": {"(001), with the current along [110]": {"film": {"5 nm": 18.7, "10 nm": 13.9, "20 nm": 11.2}, "line": {"5 nm": 28.2, "10 nm": 18.0, "20 nm": 13.0}}, "(001), with the current at right angles to [110]": {"film": {"5 nm": 18.7, "10 nm": 13.9, "20 nm": 11.2}, "line": {"5 nm": 28.2, "10 nm": 18.0, "20 nm": 13.0}}, "(110), with the current along [1-10]": {"film": {"5 nm": 14.6, "10 nm": 11.8, "20 nm": 10.2}, "line": {"5 nm": 28.2, "10 nm": 18.0, "20 nm": 13.0}}, "(110), with the current at right angles to [1-10]": {"film": {"5 nm": 16.4, "10 nm": 12.8, "20 nm": 10.7}, "line": {"5 nm": 27.8, "10 nm": 18.3, "20 nm": 13.3}}, "(111), with the current along [10-1]": {"film": {"5 nm": 18.5, "10 nm": 13.4, "20 nm": 10.8}, "line": {"5 nm": 28.6, "10 nm": 18.3, "20 nm": 13.2}}, "(111), with the current at right angles to [10-1]": {"film": {"5 nm": 18.5, "10 nm": 13.4, "20 nm": 10.8}, "line": {"5 nm": 26.5, "10 nm": 17.3, "20 nm": 12.7}}}, "mean_resistivity_of_a_10_nm_line": {"range_across_methods_as_percent_of_their_mean": 14.0, "over_copper's_in_the_same_functional": {"r²SCAN": 2.16, "PBEsol": 2.14, "RPBE": 2.26, "r²SCAN with spin–orbit coupling": 2.22}}, "mean_resistivity_of_a_5_nm_line": {"range_across_methods_as_percent_of_their_mean": 11.0, "over_copper's_in_the_same_functional": {"r²SCAN": 1.85, "PBEsol": 1.83, "RPBE": 1.89, "r²SCAN with spin–orbit coupling": 1.89}}, "run_times": ["r²SCAN relaxation of the crystal, with a search for lower electronic states, in the DFT code (4 atoms): 35 s on 32 vCPUs (Intel Xeon).", "PBEsol relaxation of the crystal, with a search for lower electronic states, in the DFT code (4 atoms): 31 s on 32 vCPUs (Intel Xeon).", "RPBE relaxation of the crystal, with a search for lower electronic states, in the DFT code (4 atoms): 32 s on 32 vCPUs (Intel Xeon).", "r²SCAN phonons and phonon-limited resistivity, in the DFT code (4 atoms): 315 s on 32 vCPUs (Intel Xeon).", "PBEsol phonons and phonon-limited resistivity, in the DFT code (4 atoms): 36 s on one H100.", "RPBE phonons and phonon-limited resistivity, in the DFT code (4 atoms): 61 s on one H100.", "r²SCAN with spin–orbit coupling phonons and phonon-limited resistivity, in the DFT code (4 atoms): 84 s on one H100."]}